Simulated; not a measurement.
{"formula": "La7GaBi2N2", "space_group": "I4/mmm", "property": "surface energy and work function", "of": {"face": "(1 0 1)", "termination": "half a plane of Ga, with La at 0.43 Å beneath it as cut"}, "method": {"name": "r²SCAN+rVV10 on a slab", "program": "dft", "known_error": "In our r²SCAN tests, work functions were 0.2 eV too low on average and up to 0.7 (37 faces of 16 crystals), and five elements' mean surface energies within 21% of measurement; compounds' are untested."}, "notes": ["The surface stress is rough: in our test on one face of a metal, it went from 0.8 to 1.9 N/m with the mesh and the thickness.", "The cut leaves half of one plane on each side, and a face that ends in a whole plane can have very different values.", "The cut breaks 11.7 La–La (3.44 to 3.73 Å), 8.8 La–Bi (3.55 Å), 8.8 La–Ga (3.44 to 3.55 Å) and 2.9 La–N (2.53 Å) bonds per nm², for the two new faces together.", "The slab is bare and stoichiometric. A learned potential (PET-OMat) chose its cut and starting positions, from which r²SCAN+rVV10 relaxed it. A reconstruction may have been missed, and no other thickness was tried.", "The values leave out spin–orbit coupling."], "values": {"surface_energy_J_per_m2": 0.97, "work_function_eV": 2.88, "tensile_surface_stress_averaged_over_directions_N_per_m": 0.9, "outer_atoms_move_out_from_slab_middle_A": {"Ga": -0.53}}, "structure": {"cell": {"a": 5.013, "c": 26.811}, "sites": [["La", "2a", 0, 0, 0], ["La", "4e", 0, 0, 0.1909], ["La", "8g", 0, 0.5, 0.0881], ["Ga", "2b", 0, 0, 0.5], ["Bi", "4e", 0, 0, 0.3182], ["N", "4e", 0, 0, 0.0998]], "relaxed_in": "r²SCAN+rVV10", "starting_structure": "a calculated one from the Alexandria database", "slab": {"atoms": 72, "thickness_A": 14.8, "surface_cell": {"a": 10.03, "b": 13.87, "gamma": 100.4}}}, "ground_state": {"method": "r²SCAN+rVV10", "program": "dft", "energy_above_hull_meV_per_atom": 19, "magnetic_order": "none"}, "notes_on_the_results": {"notes": ["Another cut of this face gives 0.97 J/m², as the mean of its two sides."]}, "run_times": {"this_property": ["The learned potential PET-OMat, first guess at the structure, which DFT may not use (12 atoms): 12 s on 4 vCPUs (AMD EPYC).", "The learned potential PET-OMat, screening and relaxations of candidate slabs, 4 runs: from 67 s (at most 96 atoms, 1 face) to 5.0 min (at most 96 atoms, 13 faces) on 16 vCPUs, summing to 10 min.", "r²SCAN+rVV10 relaxation in a fixed cell, 6 runs (cell with vacuum): from 16 s (12 atoms, 64 k-points, 4 steps) to 6.9 min (72 atoms, 12 k-points, 7 steps) on 16 vCPUs, summing to 25 min.", "r²SCAN+rVV10 single point (12 atoms, 121 k-points, cell with vacuum): 40 s on 4 vCPUs (Intel Xeon).", "r²SCAN+rVV10 single point, 10 runs: from 21 s (12 atoms, 605 k-points) to 9.6 min (72 atoms, 24 k-points, cell with vacuum) on 16 vCPUs, summing to 38 min.", "Together these used 20 vCPU-hours.", "These runs were for 6 cuts of its faces together."]}}